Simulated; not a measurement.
{"formula": "CuP2O6", "space_group": "C2/c", "property": "band gap and magnetic moments under pressure", "method": {"name": "r²SCAN, from cells of slightly less and more volume with the shape and atoms relaxed, at 0 K", "program": "dft", "known_error": "In our tests of r²SCAN on nine mostly stiff crystals without moments, the gap's dE/d ln V was on average 1.0 eV from the measured one and its dE/dP 7 meV per GPa, though a soft crystal's error per GPa can be many times that, and those tests say nothing of a magnet's slopes."}, "notes": ["The remaining notes are on the crystal's structure and ground state.", "A crystal with this formula and space group has been made, but this one began from another, predicted structure, and needn't have the same arrangement of atoms.", "r²SCAN can choose the wrong magnetic order, or give one to a crystal that really has none."], "caution": "Some of these results are doubtful; see the notes after them.", "structure": {"cell": {"a": 10.481, "b": 11.405, "c": 4.65, "beta": 111.29}, "sites": [["Cu", "4e", 0, 0.2095, 0.25], ["P", "8f", 0.2125, 0.4227, 0.5055], ["O", "8f", 0.1232, 0.3217, 0.5106], ["O", "8f", 0.1364, 0.0899, 0.3457], ["O", "8f", 0.1679, 0.4655, 0.1567]], "relaxed_in": "r²SCAN", "starting_structure": "a calculated one from the Alexandria database"}, "values": {"gap_slope_with_pressure_meV_per_GPa": 23.9, "gap_slope_with_log_volume_eV": -0.77, "least_direct_gap_slope_with_log_volume_eV": -0.98, "log_moment_slope_with_log_volume": -0.02, "hydrostatic_bulk_modulus_GPa": 32.2}, "ground_state": {"method": "r²SCAN", "program": "dft", "energy_above_hull_meV_per_atom": 31, "band_gap_eV": 2.18, "magnetic_order": "antiferromagnetic", "kind_of_order_is_decided_in_this_method": false}, "notes_on_the_results": {"notes": ["With 2% less and more volume (steps of 0.02 in ln V), and the shape and atoms relaxed, in the same magnetic order, the pressure changes by +0.64 and −0.64 GPa, which is a bulk modulus of 32.2 GPa. Each 1% of volume changes a by 0.91%, b by 0.23% and c by 0.27%, and the angles too.", "The r²SCAN gap changes by +16 meV when squeezed and by −15 meV when stretched, so dE/d ln V is −0.77 eV and dE/dP is 23.9 meV per GPa.", "The least direct gap changes by +20 meV when squeezed and by −19 meV when stretched, so its dE/d ln V is −0.98 eV and its dE/dP is 30.5 meV per GPa.", "The integral of the spin density's size, which is 0.12 μB per atom, changes by +0.06% when squeezed and by −0.01% when stretched, so d ln m/d ln V is −0.02.", "A slope of under 1 eV in the volume is within the method's error, so even its sign is unsure.", "The remaining notes are on the crystal's structure and ground state.", "The crystal lies 31 meV per atom above another structure of this formula, a measured one (COD 1007060) in space group C2/c too but with its atoms arranged differently.", "The magnetic order is undecided, since the lowest states are too close to rank with confidence.", "The gap depends on the order: in r²SCAN and on the same k-points, another state, with a net moment of 1.0 μB per formula unit, has a gap that is 0.08 eV narrower.", "Without a U, the gap in r²SCAN of a compound with moments on an open d shell can be several times too narrow."]}, "run_times": {"this_property": ["r²SCAN relaxation in a fixed cell, 9 runs (18 atoms, 144 k-points, spin-polarised): from 40 s (5 steps) to 88 s (7 steps) on 16 vCPUs (AMD EPYC), summing to 10 min.", "r²SCAN single point with band energies, 3 runs (18 atoms, 144 k-points, bands at 63 k-points, spin-polarised): 22 to 34 s each on 16 vCPUs (AMD EPYC), summing to 84 s.", "Together these used 3.1 vCPU-hours."]}}